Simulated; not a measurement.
{"formula": "BaAg2ZrS4", "space_group": "I222", "property": "lattice thermal conductivity", "of": {"temperature_K": 300}, "method": {"name": "the phonons' Boltzmann equation with three-phonon, four-phonon and isotope scattering, and wave-like tunnelling between branches, on forces from r²SCAN+rVV10", "program": "The DFT code, phono3py 4.13 and FourPhonon 1.3, with our own scripts for the force constants", "known_error": "In our test of r²SCAN near 300 K on 7 crystals with such strongly damped phonons, it was typically a factor of 1.4 from the measured value, and mostly too low."}, "notes": ["The crystal is taken as perfectly ordered, and any mixing of its elements on one kind of site, as in a solid solution, would usually lower the conductivity, and greatly if their masses differ widely.", "The conductivity is a mean over directions, for the perfect lattice as it is at 0 K, whether or not that survives to this temperature.", "The force constants were fitted to the forces in 178 randomly displaced supercells, with Born charges found by perturbation theory with r²SCAN.", "The strongest bonds set the cubic forces' share, which says little of a loosely held atom.", "The carriers' medians are weighted by the heat that each mode carries, and that of the free path needn't be the product of the other two. These medians follow whichever modes still carry the heat, so more scattering can raise them.", "Branches are counted from the lowest at each wavevector.", "The phonons' mesh has 1,134 wavevectors, and a listed mode's share of the heat is that of all its equivalent wavevectors together. The modes nearest Γ also stand for the longer waves that the mesh misses, so their shares, and those of the lowest frequencies, depend on the mesh. The four-phonon rates are sampled at random, so the lifetime and share of a mode that is scattered mostly that way can be far off.", "Tunnelling between branches is in the conductivity, and is left out of the shares of the heat and of the medians.", "Wavevectors q are in the reciprocal axes of the conventional cell.", "The remaining notes are on the crystal's structure and ground state.", "r²SCAN+rVV10 puts Cu's and Ag's filled d levels too high, so such a compound's gap is typically 0.6 to 1.1 eV too narrow, and can close."], "caution": "Some of these results are doubtful; see the notes after them.", "values": {"conductivity_W_per_m_K": 0.66, "conductivity_by_axis_W_per_m_K": {"a": 0.72, "b": 0.63, "c": 0.64}, "isotopically_pure_conductivity_W_per_m_K": 0.67, "conductivity_in_100_nm_grains_W_per_m_K": 0.58, "conductivity_by_axis_within_one_100_nm_grain_W_per_m_K": {"a": 0.62, "b": 0.55, "c": 0.57}, "frequency_below_which_heat_is_carried_in_100_nm_grains_cm-1": {"50%": 34, "90%": 227}, "percent_of_heat_by_the_lowest_three_branches_in_100_nm_grains": 56, "lattice_thermal_diffusivity_mm2_per_s": 0.42, "isochoric_heat_capacity_MJ_per_m3_K": 1.56, "heat_carriers": {"median_free_path_nm": 6.7, "median_speed_km_per_s": 1.5, "median_lifetime_ps": 4.5, "percent_of_heat_capacity_that_carries_half_the_heat": 1.1}, "frequency_below_which_heat_is_carried_cm-1": {"50%": 29, "90%": 214}, "percent_of_heat_by_frequency_cm-1": {"0 to 50": 64, "50 to 100": 18, "100 to 150": 4, "150 to 200": 2, "200 to 250": 5, "250 to 300": 2, "over 300": 5}, "percent_of_heat_by_branch": {"1": 21, "2": 24, "3": 17, "4": 2, "5": 3, "6": 4, "7 to 24": 28}, "modes_that_carry_the_most_heat": [{"branch": 3, "at": "q = (1/9, 0, 0)", "equivalent_wavevectors": 2, "frequency_cm-1": 23, "speed_km_per_s": 3.9, "lifetime_ps": 22, "percent_of_heat": 4.5}, {"branch": 2, "at": "q = (1/9, 1/9, 1/7)", "equivalent_wavevectors": 8, "frequency_cm-1": 18, "speed_km_per_s": 1.8, "lifetime_ps": 18, "percent_of_heat": 2.5}, {"branch": 2, "at": "q = (1/9, 0, 1/7)", "equivalent_wavevectors": 4, "frequency_cm-1": 16, "speed_km_per_s": 1.9, "lifetime_ps": 31, "percent_of_heat": 2.5}, {"branch": 1, "at": "q = (1/9, 1/9, 0)", "equivalent_wavevectors": 4, "frequency_cm-1": 11, "speed_km_per_s": 1.6, "lifetime_ps": 40, "percent_of_heat": 2.2}, {"branch": 2, "at": "q = (0, 1/9, 1/7)", "equivalent_wavevectors": 4, "frequency_cm-1": 14, "speed_km_per_s": 1.8, "lifetime_ps": 26, "percent_of_heat": 2.1}, {"branch": 3, "at": "q = (1/9, 1/9, 0)", "equivalent_wavevectors": 4, "frequency_cm-1": 28, "speed_km_per_s": 3.6, "lifetime_ps": 6.7, "percent_of_heat": 1.9}, {"branch": 3, "at": "q = (1/9, 0, 1/7)", "equivalent_wavevectors": 4, "frequency_cm-1": 27, "speed_km_per_s": 3.1, "lifetime_ps": 8.5, "percent_of_heat": 1.9}, {"branch": 1, "at": "q = (1/9, 1/9, 1/7)", "equivalent_wavevectors": 8, "frequency_cm-1": 15, "speed_km_per_s": 1.6, "lifetime_ps": 15, "percent_of_heat": 1.7}], "heat_capacity_weighted_anharmonic_linewidth_percent_of_frequency": 6.7, "that_linewidth_without_four_phonon_scattering_percent": 4.5, "cubic_forces_at_classical_thermal_displacements_percent_of_harmonic": 21, "four_phonon_percent_of_heat_carrying_phonons_scattering": 23, "tunnelling_percent_of_conductivity": 23}, "structure": {"cell": {"a": 6.613, "b": 7.245, "c": 8.259}, "sites": [["Ag", "4i", 0, 0, 0.3257], ["Ba", "2b", 0.5, 0, 0], ["Zr", "2d", 0, 0.5, 0], ["S", "8k", 0.1997, 0.3009, 0.1729]], "relaxed_in": "r²SCAN+rVV10", "starting_structure": "a calculated one from the Alexandria database"}, "ground_state": {"method": "r²SCAN+rVV10", "program": "dft", "energy_above_hull_meV_per_atom": 71, "magnetic_order": "none"}, "notes_on_the_results": {"notes": ["The conductivity would be 26% higher without four-phonon scattering, and unchanged in the relaxation-time approximation.", "Our own correction for the longest sound waves, which phono3py's mesh samples poorly, gives 10% of the conductivity.", "The grains' walls are taken to scatter every phonon. The conductivity in grains includes 0.16 W/(m K) of tunnelling, which was calculated again with the walls' scattering added to the modes' widths. The values by axis within one grain include tunnelling.", "Tunnelling isn't calculated again for the mean values without four-phonon scattering and with one isotope of each element, but is held at 0.16 W/(m K).", "By the fitted force constants, the lowest optical mode at Γ is 46 cm⁻¹, with 56% of its kinetic energy on Ag and 37% on Ba; and the lowest mode of the waves that double the cell, at the zone-boundary point q = (0, 0, 1), is 27 cm⁻¹, with 88% of its kinetic energy on Ag. Under 40 cm⁻¹ the fit can be off by tens of cm⁻¹, and can hide a weak instability. A mode can be low because its atoms are heavy, so these shares needn't show which atom is held most loosely.", "At 300 K its phonons are strongly damped. Heat then also shifts their frequencies, which is left out, and can change the value by a third or more.", "A separate calculation of its harmonic spectrum, by frozen waves, found no imaginary mode at its own wavevectors."]}, "run_times": {"this_property": ["Drawing of randomly displaced supercells: 1 s on 4 vCPUs (Intel Xeon).", "r²SCAN+rVV10 single point, 140 runs: from 8 s (32 atoms, 9 k-points) to 20 s (40 atoms, 16 k-points) on 16 vCPUs (AMD EPYC), summing to 26 min.", "r²SCAN+rVV10 single point, 42 runs (24 atoms): from 15 s (9 k-points) to 23 s (12 k-points) on 4 vCPUs (AMD EPYC), summing to 13 min.", "r²SCAN DFPT permittivity and Born charges with their ground state (8 atoms, 5×5×5 k-mesh, further k-points of its own for the field's response): 27 s on 16 vCPUs (AMD EPYC).", "phono3py and FourPhonon, phonon Boltzmann transport with three-phonon scattering and randomly sampled four-phonon processes, after a fit of force constants to given forces (8 atoms, 1,134 three-phonon q-points): 4.1 min on 16 vCPUs (AMD EPYC).", "Together these used 8.9 vCPU-hours."]}}